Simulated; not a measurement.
{"material": "amorphous SiO₂/largely crystalline HfO₂ with an oxide layer of 75% B and 25% Ti", "family": "dipole layers between amorphous silica and largely crystalline hafnia", "design": {"dopant": "B", "codopant": "Ti", "share": 25}, "added_cations_1e14_per_cm2": {"B": 5.44, "Ti": 1.81}, "method": "Learned potentials made this structure. NEP89 quenched the two films, and PET-MAD relaxed them, and then, with every mass set to 25 u, melted the middle of the stack at 5000 K, held it at 3200 K for 4.5 ps, cooled it to 1400 K in 9 ps and then to 100 K, and relaxed it. r²SCAN at 500 eV (PAW, Γ point, dipole correction) then relaxed it for up to 12 steps, towards 0.12 eV/Å. Atoms tagged 0 stayed where the potentials put them, and those tagged 2 moved as one body. The undoped stacks' and crystalline oxides' values were calculated beforehand in the DFT code, with the same PAW files. A threshold shift is the vacuum step of a blank, which is the same stack with a layer of HfO₂, less this stack's.", "check_against_measurements": "This method missed its check: for six elements, differences between mean shifts were 0.32 V off, where 0.25 was allowed and predicting no change gives 0.44. That supports a large change's direction, and not its size. The other quantities are unchecked. No measured shift was compared for B. Measured with Ti alone, in other stacks: about +0.25 V for 1 nm of its oxide (Maeng et al., Applied Physics Letters 96, 082905, 2010).", "limits": "There is no silicon channel, gate metal or fixed charge, and the layer was put at the interface by hand. The potentials have no explicit long-range electrostatics. PET-MAD's energies favour large dipoles more than r²SCAN's do, so it probably exaggerates differences between layers. The slab's free faces can set its gap. The melt's height is fixed by an assumed volume for each oxide, which the added thickness mostly repeats.", "note": "This is one small glass. Its step scatters from glass to glass by 0.6 to 1.2 V, depending on the layer, so only the mean of many is a prediction. A state's shares are as the DFT code divides it among the atoms, and another division would give other shares.", "zero_of_the_shifts": "The blank only adds HfO₂ to HfO₂, which should shift nothing, yet its vacuum step lies 0.26 ± 0.05 V from that of the stack with no layer, for an unknown cause. So the zero of these shifts is unsure by about that much, and those from the blank were mostly more negative than the measured ones. This layer's mean shift is negative from the blank and positive from the stack with no layer, so the calculation doesn't show which way it moves a threshold.", "threshold_shift_of_all_cells_V": {"mean": -0.088, "standard_error": 0.072, "cells": 128, "mean_from_the_stack_with_no_layer": 0.177}, "r2SCAN": {"vacuum_step_hafnia_less_silica_eV": -1.302, "slab_gap_eV": 3.246, "highest_filled_state_shares": {"O": 0.95, "Si": 0.03, "Hf": 0.0, "B": 0.0, "Ti": 0.01}, "lowest_empty_state_shares": {"O": 0.22, "Si": 0.01, "Hf": 0.0, "B": 0.01, "Ti": 0.76}, "threshold_shift_V": -0.475, "largest_force_left_eV_per_angstrom": 0.11, "dopants": {"B": {"effective_coordination_number": 2.96, "oxygen_bond_angstrom": 1.364, "share_of_its_oxygens_on_Si": 0.47, "share_of_its_oxygens_on_Hf": 0.33}, "Ti": {"effective_coordination_number": 4.2, "oxygen_bond_angstrom": 1.867, "share_of_its_oxygens_on_Si": 0.88, "share_of_its_oxygens_on_Hf": 0.0}}, "Si_O_Si_bridges": 36, "oxygens_on_one_Si": 24, "O_O_bonds": 0}, "structure_from_the_learned_potentials": {"cell_angstrom": [10.5, 10.5, 29.0], "elements": "O O Si O Si Si Si O O O O Si O O O O O O O Si O Si O Si O Si Si O O Si O Si O O O O O Si O O Si O Si Si O O Si O O O O Si Si O O O Si O Si O O O O O O O O Si O Si Si O O O O O Hf O O Hf Hf Hf O O Hf O O O O O Hf O O Hf Hf Hf Hf O O O O O Hf O Hf O O O Hf O O O O O O O Hf Hf Hf Hf Hf O Hf Hf O O O O O O Hf O O Hf O O O Hf O O Hf O O O O B O O O B Ti O O O B O B O Ti B B O O O O", "tags": "101011100100100101101010100100100100001110111010000001001110011101100010112121111111211222211212121111211221211222221111112121111111211112211111111111111111111111111", "positions_angstrom": [[3.671, 1.322, 9.931], [4.858, 1.587, 7.586], [4.794, 6.65, 9.437], [4.294, 5.002, 6.665], [10.454, 1.441, 14.216], [3.693, 1.907, 11.443], [4.194, 7.178, 13.491], [9.667, 4.363, 6.069], [8.791, 8.791, 8.212], [2.12, 1.862, 11.878], [9.619, 6.216, 7.732], [8.195, 3.984, 6.69], [3.867, 5.616, 10.238], [8.882, 0.385, 5.118], [7.023, 5.058, 6.334], [9.521, 9.628, 11.995], [2.601, 3.229, 5.853], [4.863, 1.102, 12.192], [10.045, 2.915, 10.455], [2.325, 1.642, 5.954], [1.807, 4.795, 11.625], [7.65, 1.052, 5.964], [3.862, 7.405, 15.055], [9.894, 7.629, 8.469], [5.664, 7.786, 13.073], [5.708, 5.776, 6.921], [1.197, 8.036, 6.193], [0.154, 7.26, 12.471], [0.794, 8.129, 7.79], [0.125, 5.529, 6.639], [5.304, 7.716, 10.494], [8.999, 10.402, 8.218], [2.305, 1.253, 7.557], [4.077, 5.631, 12.956], [0.942, 1.291, 5.211], [7.701, 0.554, 7.516], [5.988, 5.991, 8.509], [3.509, 1.893, 8.464], [7.38, 8.846, 11.187], [9.657, 5.343, 10.108], [3.464, 4.914, 11.629], [0.524, 9.231, 5.34], [6.418, 7.66, 11.637], [7.84, 8.169, 15.861], [9.832, 1.482, 12.712], [8.339, 3.732, 8.287], [3.484, 4.594, 17.775], [3.242, 3.494, 8.473], [4.696, 9.592, 7.03], [5.389, 7.23, 6.26], [7.774, 2.646, 5.911], [4.857, 0.524, 6.328], [4.173, 8.086, 6.937], [7.576, 3.997, 10.805], [3.883, 7.493, 8.431], [3.593, 0.827, 5.345], [8.897, 3.906, 9.835], [7.159, 6.739, 15.57], [0.102, 8.567, 11.491], [1.544, 5.079, 7.299], [6.196, 0.616, 5.43], [6.78, 9.43, 15.793], [4.126, 3.456, 11.572], [10.294, 7.781, 10.072], [0.556, 6.672, 5.572], [8.924, 0.262, 9.791], [9.094, 4.488, 14.986], [10.387, 0.167, 5.698], [2.803, 8.039, 6.077], [2.924, 4.26, 7.068], [8.24, 10.222, 11.177], [10.269, 0.291, 7.308], [5.017, 2.707, 20.616], [8.454, 0.854, 21.084], [6.063, 4.453, 22.059], [4.004, 9.705, 17.403], [1.788, 6.199, 23.035], [4.995, 6.212, 20.645], [10.046, 2.643, 18.339], [1.486, 6.272, 19.348], [6.611, 6.113, 17.453], [3.516, 1.157, 17.02], [7.184, 0.842, 11.635], [8.457, 7.884, 21.073], [9.473, 0.95, 22.813], [7.761, 2.722, 19.536], [9.984, 9.681, 18.29], [6.061, 0.952, 22.066], [8.259, 2.7, 23.16], [3.118, 7.951, 22.997], [6.951, 6.205, 21.44], [3.064, 7.822, 12.487], [3.209, 4.568, 19.371], [1.788, 9.696, 23.039], [4.017, 7.966, 21.105], [6.952, 2.701, 21.441], [1.498, 2.513, 19.22], [8.257, 6.195, 23.156], [7.468, 6.116, 19.342], [8.201, 4.689, 17.206], [5.552, 1.082, 16.965], [7.881, 8.011, 17.524], [9.475, 4.451, 22.8], [1.028, 0.141, 14.501], [7.204, 1.179, 15.684], [3.114, 0.948, 22.986], [0.037, 2.692, 22.097], [5.373, 7.694, 17.742], [6.952, 9.702, 21.444], [8.525, 4.558, 21.055], [2.496, 6.244, 21.172], [8.257, 9.696, 23.166], [0.036, 6.198, 22.1], [0.035, 9.696, 22.108], [6.061, 7.952, 22.067], [0.748, 4.446, 23.873], [4.095, 4.445, 21.208], [4.036, 0.958, 21.131], [0.116, 9.854, 16.338], [9.136, 4.369, 19.077], [3.433, 7.792, 16.988], [4.982, 4.922, 17.309], [9.473, 7.951, 22.809], [9.108, 7.942, 19.165], [3.116, 4.452, 22.985], [2.993, 7.9, 19.18], [3.128, 1.022, 19.214], [2.542, 9.713, 21.119], [9.405, 1.021, 15.38], [1.544, 8.592, 16.971], [6.17, 9.665, 17.782], [5.012, 9.71, 20.482], [0.748, 0.951, 23.882], [8.983, 1.056, 19.093], [10.018, 6.234, 18.582], [7.167, 6.227, 11.516], [0.667, 4.364, 19.714], [1.787, 2.698, 23.033], [0.747, 7.945, 23.88], [7.43, 9.599, 19.475], [1.622, 9.744, 19.115], [2.843, 3.129, 17.404], [0.531, 0.863, 19.887], [2.5, 2.68, 21.132], [9.32, 8.603, 15.427], [8.833, 4.528, 13.66], [6.505, 0.981, 13.874], [0.827, 2.77, 14.072], [1.534, 9.319, 11.525], [6.176, 0.982, 12.577], [0.184, 5.708, 11.546], [7.911, 0.532, 17.498], [7.585, 4.568, 13.13], [2.498, 5.893, 17.434], [2.516, 9.051, 12.434], [9.912, 4.556, 12.753], [2.444, 0.257, 14.273], [1.476, 0.647, 17.383], [0.526, 2.75, 12.106], [7.412, 4.918, 11.798], [8.201, 4.085, 15.956], [0.571, 8.082, 19.849], [7.313, 3.12, 15.717], [2.985, 9.98, 13.318], [3.182, 1.003, 15.087]]}, "structure_after_r2SCAN": {"cell_angstrom": [10.5, 10.5, 29.0], "elements": "O O Si O Si Si Si O O O O Si O O O O O O O Si O Si O Si O Si Si O O Si O Si O O O O O Si O O Si O Si Si O O Si O O O O Si Si O O O Si O Si O O O O O O O O Si O Si Si O O O O O Hf O O Hf Hf Hf O O Hf O O O O O Hf O O Hf Hf Hf Hf O O O O O Hf O Hf O O O Hf O O O O O O O Hf Hf Hf Hf Hf O Hf Hf O O O O O O Hf O O Hf O O O Hf O O Hf O O O O B O O O B Ti O O O B O B O Ti B B O O O O", "tags": "101011100100100101101010100100100100001110111010000001001110011101100010112121111111211222211212121111211221211222221111112121111111211112211111111111111111111111111", "positions_angstrom": [[3.658, 1.258, 9.902], [4.858, 1.587, 7.586], [4.802, 6.654, 9.436], [4.294, 5.002, 6.665], [10.494, 1.301, 14.18], [3.732, 1.8, 11.421], [4.264, 7.006, 13.489], [9.667, 4.363, 6.069], [8.791, 8.791, 8.212], [2.182, 1.744, 11.918], [9.619, 6.216, 7.732], [8.195, 3.984, 6.69], [3.919, 5.594, 10.253], [8.882, 0.385, 5.118], [7.023, 5.058, 6.334], [9.589, 9.549, 11.991], [2.601, 3.229, 5.853], [4.882, 0.965, 12.153], [10.13, 2.872, 10.416], [2.325, 1.642, 5.954], [1.885, 4.668, 11.605], [7.65, 1.052, 5.964], [3.946, 7.208, 15.049], [9.894, 7.629, 8.469], [5.709, 7.655, 13.054], [5.708, 5.776, 6.921], [1.197, 8.036, 6.193], [0.178, 7.145, 12.441], [0.794, 8.129, 7.79], [0.125, 5.529, 6.639], [5.311, 7.744, 10.478], [8.999, 10.402, 8.218], [2.305, 1.253, 7.557], [4.164, 5.459, 12.952], [0.942, 1.291, 5.211], [7.701, 0.554, 7.516], [5.988, 5.991, 8.509], [3.509, 1.893, 8.464], [7.48, 8.706, 11.198], [9.687, 5.297, 10.113], [3.538, 4.801, 11.601], [0.524, 9.231, 5.34], [6.438, 7.573, 11.604], [7.891, 8.009, 15.817], [9.871, 1.384, 12.67], [8.339, 3.732, 8.287], [3.527, 4.436, 17.741], [3.242, 3.494, 8.473], [4.696, 9.592, 7.03], [5.389, 7.23, 6.26], [7.774, 2.646, 5.911], [4.857, 0.524, 6.328], [4.173, 8.086, 6.937], [7.658, 3.879, 10.828], [3.883, 7.493, 8.431], [3.593, 0.827, 5.345], [8.948, 3.849, 9.824], [7.196, 6.582, 15.534], [0.146, 8.47, 11.484], [1.544, 5.079, 7.299], [6.196, 0.616, 5.43], [6.838, 9.274, 15.762], [4.193, 3.344, 11.494], [10.31, 7.754, 10.055], [0.556, 6.672, 5.572], [8.936, 0.224, 9.801], [9.172, 4.407, 14.952], [10.387, 0.167, 5.698], [2.803, 8.039, 6.077], [2.924, 4.26, 7.068], [8.289, 10.118, 11.178], [10.269, 0.291, 7.308], [5.065, 2.543, 20.572], [8.492, 0.683, 21.038], [6.103, 4.291, 22.016], [4.046, 9.549, 17.368], [1.828, 6.038, 22.993], [5.038, 6.053, 20.606], [10.091, 2.484, 18.294], [1.529, 6.112, 19.319], [6.657, 5.962, 17.417], [3.563, 0.997, 16.985], [7.211, 0.7, 11.658], [8.5, 7.729, 21.032], [9.513, 0.789, 22.77], [7.808, 2.562, 19.501], [10.033, 9.527, 18.234], [6.102, 0.791, 22.023], [8.299, 2.539, 23.117], [3.158, 7.789, 22.954], [6.991, 6.043, 21.398], [3.098, 7.636, 12.512], [3.254, 4.404, 19.337], [1.828, 9.535, 22.996], [4.061, 7.804, 21.068], [6.992, 2.54, 21.398], [1.543, 2.356, 19.182], [8.297, 6.033, 23.113], [7.517, 5.971, 19.301], [8.249, 4.535, 17.164], [5.599, 0.928, 16.908], [7.94, 7.843, 17.476], [9.515, 4.289, 22.758], [1.076, 0.01, 14.436], [7.263, 1.037, 15.651], [3.154, 0.787, 22.944], [0.077, 2.531, 22.054], [5.426, 7.54, 17.71], [6.992, 9.541, 21.401], [8.561, 4.4, 21.013], [2.542, 6.086, 21.134], [8.297, 9.535, 23.123], [0.076, 6.036, 22.057], [0.076, 9.535, 22.066], [6.101, 7.791, 22.024], [0.788, 4.284, 23.83], [4.143, 4.282, 21.172], [4.078, 0.799, 21.093], [0.179, 9.681, 16.298], [9.187, 4.214, 19.038], [3.487, 7.629, 16.963], [5.029, 4.765, 17.288], [9.514, 7.789, 22.766], [9.15, 7.787, 19.124], [3.156, 4.291, 22.942], [3.035, 7.741, 19.14], [3.171, 0.869, 19.172], [2.588, 9.553, 21.078], [9.448, 0.86, 15.332], [1.604, 8.426, 16.908], [6.217, 9.515, 17.743], [5.055, 9.551, 20.433], [0.788, 0.789, 23.84], [9.033, 0.899, 19.052], [10.071, 6.073, 18.555], [7.097, 6.106, 11.394], [0.702, 4.203, 19.689], [1.827, 2.536, 22.991], [0.787, 7.783, 23.838], [7.48, 9.424, 19.43], [1.672, 9.583, 19.082], [2.891, 2.971, 17.373], [0.574, 0.706, 19.848], [2.549, 2.515, 21.094], [9.372, 8.441, 15.38], [8.905, 4.471, 13.63], [6.481, 0.824, 13.876], [0.851, 2.646, 14.05], [1.602, 9.166, 11.545], [6.184, 0.836, 12.574], [0.263, 5.593, 11.535], [7.949, 0.383, 17.467], [7.663, 4.599, 13.112], [2.544, 5.734, 17.413], [2.575, 8.876, 12.457], [9.979, 4.44, 12.719], [2.495, 0.126, 14.239], [1.528, 0.473, 17.346], [0.581, 2.638, 12.093], [7.445, 4.847, 11.766], [8.287, 3.96, 15.904], [0.608, 7.932, 19.809], [7.438, 2.969, 15.622], [3.061, 9.797, 13.339], [3.21, 0.895, 15.05]]}, "run_times": ["melt and quench of 2 cells with the learned potential PET-MAD, 64 runs (165 atoms): 2,406 to 5,073 s each on 4 vCPUs (AMD EPYC, Intel Xeon).", "r²SCAN relaxation, 128 runs (165 atoms): 118 to 1,093 s each on 16 vCPUs (AMD EPYC, Intel Xeon).", "HSE06 single point, 4 runs (165 atoms): 463 to 652 s each on 16 vCPUs (AMD EPYC, Intel Xeon)."]}